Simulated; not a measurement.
{"formula": "AlTaO4", "space_group": "I4_1md", "property": "point defect", "of": {"defect": "Si on Al's site"}, "method": {"name": "HSE06 supercell at one k-point, with the atoms held where r²SCAN left them after a search in PBEsol, and corrected for its size", "program": "VASP 6.6.1, with our DFT code for the band gap and the permittivities, and pydefect 0.10.1 for the correction"}, "notes": ["Charges from +1 to −1 were calculated, in a supercell of 96 atoms whose images lie 10.9 Å apart. There, at one mean-value k-point, away from Γ, VASP relaxed eleven defect structures with PBEsol, and then, with r²SCAN, the best at each charge that the defect held. A relaxation stops, often at its first step in the second functional, once it is predicted to gain under 4 meV more in the first or 8 meV in the second, and that gain is counted. One that runs out of steps may have up to 50 meV left. The size correction (after Kumagai and Oba) uses a static permittivity of 18 to 35 by axis.", "Each charge's spin was chosen at a k-point that splits degenerate levels, and in PBEsol unless another came close there, so a higher one may be the true one. Only the nearest neighbours are listed, so longer bonds may be left out.", "In such a compound of Ta, HSE06's gap may be too wide as well as too narrow, and the levels' depths err with it.", "The remaining notes are on the crystal's structure and ground state.", "In a wide-gap oxide of Ti, V, Nb, Ta, Mo or W, the gap in r²SCAN is typically 0 to 15% below the measured edge of absorption, by our tests."], "caution": "Some of these results are doubtful; see the notes after them.", "structure": {"cell": {"a": 6.468, "c": 5.914}, "sites": [["Al", "4a", 0, 0, 0], ["Ta", "4a", 0, 0, 0.4895], ["O", "8b", 0, 0.1941, 0.7623], ["O", "8b", 0, 0.1997, 0.2486]], "relaxed_in": "r²SCAN", "starting_structure": "a calculated one from the Alexandria database"}, "values": {"host_band_gap_eV": 4.28, "stable_charges": null, "transition_levels": [{"charges": "+1/0", "above_valence_band_eV": null, "below_conduction_band_eV": null}, {"charges": "0/-1", "above_valence_band_eV": null, "below_conduction_band_eV": null}]}, "ground_state": {"method": "r²SCAN", "program": "our DFT code", "energy_above_hull_meV_per_atom": 42, "magnetic_order": "none"}, "notes_on_the_results": {"notes": ["VASP then ran HSE06 on four of the defect's structures and on the perfect cell, with the atoms held. Those are the states that were stable in r²SCAN or might become so, and the hybrid hasn't tested any other charge. The valence-band top is the perfect cell's highest level, moved by r²SCAN's step from its k-point to the true top, and the gap of 4.3 eV is HSE06's by our DFT code. These values leave out spin–orbit coupling, which narrows the ground state's gap by 0.03 eV.", "As the Fermi level rises through the gap, the defect's charge seems to go from +1 to 0, then −1. (+1/0) isn't settled: at a charge of 0, the study in r²SCAN, with self-interaction taken out, traps its electron, and the hybrid binds it less than that study does, and by under 0.6 eV if at all, on a structure from that study. Whatever that state's energy, the charges +1 and −1 cross 4.05 eV above the valence-band top and 0.23 eV below the conduction-band bottom, so the donor level is at least that deep. (0/−1) isn't settled: at a charge of 0, the study in r²SCAN, with self-interaction taken out, traps its electron, and the hybrid binds it less than that study does, and by under 0.6 eV if at all, on a structure from that study. The charge of −1 may not be stable at all, since the state at a charge of 0 may lie lower.", "Counting from the valence-band top, the study from r²SCAN's energies, in the same gap, has (+1/0) at 3.50 eV. That study's energy at a charge of 0 isn't plain r²SCAN's, whose self-interaction tends to spread a carrier. The trapped electron's energy is taken from its orbital, as calculated in the same structure without that carrier.", "At a charge of +1, it has 6 O at 1.79 to 1.87 Å, where Al had 6 O at 1.88 to 1.96 Å. At a charge of −1, with two unpaired electrons and 76% of the atoms' spin on two Ta, it has 6 O at 1.77 to 1.89 Å, where Al had 6 O at 1.88 to 1.96 Å.", "With self-interaction taken out, the study in r²SCAN traps an electron 0.77 eV from the conduction-band bottom, at a charge of 0. Methods can differ by half an eV or more on such a carrier, even on one structure.", "These further numbers aren't settled. A state at a charge of 0 isn't counted, since a carrier is bound less than in r²SCAN with its self-interaction taken out. If it is counted, then by HSE06's own states, at +1, 0 and −1, (+1/0) lies 0.41 eV below the conduction-band bottom, and (0/−1) lies 0.05 eV below the conduction-band bottom.", "No starting structure put a second electron into the first one's distortion, so a state with two may lie lower than any here, which would deepen its level or add one.", "The remaining notes are on the crystal's structure and ground state.", "The crystal lies 42 meV per atom above another structure of this formula, a measured one (COD 9004254) in space group Pbcn."], "on_the_method": {"known_error": "Twenty donors' levels were 0.13 eV from measured ones on average, but the eight deeper than 0.1 eV were 0.3 off and the worst 1.2."}}, "run_times": {"this_property": ["Our DFT code, r²SCAN single point (12 atoms, 72 k-points): 15 s on 4 vCPUs (Intel Xeon).", "Our DFT code, HSE06 single point (12 atoms, 45 k-points): 11 s on 16 vCPUs (AMD EPYC).", "Our DFT code, r²SCAN single point with band energies (12 atoms, 192 k-points, bands at 4 k-points): 7 s on 4 vCPUs (Intel Xeon).", "Our DFT code, r²SCAN DFPT Γ-point phonons, permittivity and Born charges with their ground state (12 atoms, 72 k-points, further k-points of its own for the field's response): 22 s on 16 vCPUs (AMD EPYC).", "pydefect, finite-size charge corrections, 22 runs: 2 to 4 s each on 4 vCPUs, summing to 54 s.", "Its runs, timed or not, include those on the perfect crystal, and the semilocal search for the defect's structures."]}}